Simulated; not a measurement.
{"formula": "LiPdF4", "space_group": "P2_1/c", "property": "electric field gradients and quadrupole couplings", "method": {"name": "r²SCAN", "program": "dft", "known_error": "In our tests on 74 crystals, none a known magnet or with a U, 83 quadrupole couplings lay typically 10% from the measured ones, but small ones can be far off, and in four salts with nearly degenerate d orbitals Fe's Mössbauer splittings were mostly 1.6 to 3 times too large."}, "notes": ["The gradients are for atoms at rest. Vzz is the tensor's principal value of largest size. A coupling is the size of eQVzz/h, for the isotope's tabulated quadrupole moment Q (Stone, IAEA, INDC(NDS)-0833, 2021). A site's number counts its element's sites in the structure's order.", "The gradients are those of the magnetic state, whose order, uneven filling of the orbitals or slight distortion can give a site a gradient or an asymmetry that the structure's symmetry forbids. Where it makes a site's atoms differ, the largest is given. An NQR line leaves out the hyperfine field of that order, which would split it.", "The remaining notes are on the crystal's structure and ground state.", "r²SCAN can choose the wrong magnetic order, or give one to a crystal that really has none."], "caution": "The crystal's structure or ground state is in some doubt; see the notes after the results.", "structure": {"cell": {"a": 5.541, "b": 4.681, "c": 5.869, "beta": 113.98}, "sites": [["Li", "2a", 0, 0, 0], ["Pd", "2d", 0.5, 0, 0.5], ["F", "4e", 0.1637, 0.195, 0.3436], ["F", "4e", 0.3392, 0.7086, 0.6392]], "relaxed_in": "r²SCAN", "starting_structure": "a calculated one from the Open Quantum Materials Database"}, "values": {"sites": {"Li": {"Vzz_1e21_V_per_m2": 0.027, "asymmetry": 0.19, "Vzz_axis": "at 16° to its shortest bond (to F)", "isotope": "7Li", "quadrupole_coupling_size_MHz": 0.026, "highest_NQR_line_MHz": 0.013}, "Pd": {"Vzz_1e21_V_per_m2": null}, "F1": {"Vzz_1e21_V_per_m2": 19.2, "asymmetry": 0.22}, "F2": {"Vzz_1e21_V_per_m2": 16.4, "asymmetry": 0.57}}}, "ground_state": {"method": "r²SCAN", "program": "dft", "energy_above_hull_meV_per_atom": 15, "magnetic_order": "antiferromagnetic"}, "notes_on_the_results": {"notes": ["In 10²¹ V/m², Vzz comes out as −8.91 (asymmetry 0.79) at Pd. That isn't given as a value, since it's what is left of large parts that cancel, on which our codes have disagreed.", "The remaining notes are on the crystal's structure and ground state.", "Without a U, the gap in r²SCAN of a compound with moments on an open d shell can be several times too narrow."]}, "run_times": {"this_property": ["r²SCAN single point with electric field gradients (24 atoms, 144 k-points, spin-polarised): 46 s on 16 vCPUs (Intel Xeon)."]}}